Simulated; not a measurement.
{"film": "amorphous In–Zn oxide (In:Zn = 1:3)", "defect": "two H in an oxygen vacancy", "method": "Plane-wave PAW DFT in VASP 6.6.1, with the potentials In_d, Ga_d_GW, Zn, O and H, at 450 eV, in a periodic amorphous cell of about 72 metal atoms, made self-consistent at the one k-point (¼, ¼, ¼). Each run begins with a rough one in PBEsol, which in a charged cell gives a BRMIX warning, as it starts from neutral atoms. Every run is a single point at a structure that r²SCAN relaxed in our DFT code, in a cell that a learned potential had quenched. A defect's structure is a minimum from a search about one site. It needn't be the lowest there, nor its charge the stable one. The cell has one defect for about 100 O, and a uniform background cancels any charge. Its O are matched to the perfect film's by the least movement, which also names any vacant site, and a distance from the defect is from the nearest of that site and its H. r²SCAN and LAK are meta-GGAs, and HSE06 is a screened hybrid. A shift is a core electron's binding energy, as XPS sees it, less its element's mean in the perfect cell. An initial-state shift has no hole, and is that of the depth of r²SCAN's 1s level, for the metals too. A shift with the hole comes from the cost in total energy of taking an electron from one atom's O 1s, In 3d, Ga 2p or Zn 2p shell and out of the cell, while the valence electrons relax, without spin, and the atoms and the other core electrons are held. That cost less the 1s level's depth is set against its mean over eight O, or two atoms of that metal, drawn at random from the perfect cell, and the difference is added to the initial-state shift. A defect's cell is aligned with the perfect one on the levels of the half of the atoms that lie furthest from the defect. The atoms described are any hydroxyl's O, the nearest metal to any H on metal and, where electrons are trapped, the nearby metal or pair of metals whose spheres gain most s electrons in r²SCAN. Beside an H, those must also match the metals that hold the electrons in our DFT code. If that leaves no O or no metal, the most changed one is added, which is that within 4 Å whose 1s level the defect moves most, up or down. In, Ga and Zn count as bonded to O within 2.65, 2.35 and 2.5 Å, and to H within 2.45, 2.2 and 2.25, and H to O within 1.3.", "film's_making": "The film is modelled by 7 cubic, periodic and stoichiometric cells of 153 atoms, with no surface and no hydrogen of their own. A learned potential cooled each from a melt, at 30 K/ps from 1,900 to 700 K, at no pressure. Most compositions were cooled more slowly, but those like this one then tend to crystallise. 3 more of this film's cells were dropped for beginning to crystallise. r²SCAN relaxed the cells to zero pressure, though a cube keeps a shear stress of about 1 GPa, and aged them: it put a vacancy (neutral, and +2) or a proton at each O, or a hydride beside each metal atom, relaxed, undid that and relaxed again, and kept any form that was over 0.04 eV lower with no O–O or metal–metal bond. A wider search can still find lower ones. A sputtered or ALD film isn't made so, and its structure may differ.", "known_errors": "An initial-state shift can have the wrong sign beside a defect: in our first 450 or so defects, r²SCAN's hole added 0.4 to 1.0 eV at a hydroxyl, and took 0.3 to 1.0 eV from a metal with trapped electrons, 0.2 ± 0.1 from a hydride's metal and 0.1 ± 0.2 from an O beside a vacancy. Beside a charged defect that was alone, with no free carriers, the shifts would be roughly 0.2 eV higher for each positive charge and lower for each negative one, which can be 100% of them, and that isn't added. The few drawn atoms leave the zero of the shifts with a hole unsure by about 0.04 eV, or 8% of a shift of 0.5 eV. In five defects' cells, a cutoff of 600 eV or four k-points moved r²SCAN's shifts by at most 0.01 eV, or 2% of their mean size. Between gases, such shifts were within about 5% of those of PySCF with all electrons, though each metal had only two or three gases. No larger cell was tried, and no second code has repeated a film.", "lab_check": "Against hydroxyls' measured O 1s shifts in eight crystalline hydroxides and oxyhydroxides, r²SCAN's were 14% (0.16 eV) off on average, mostly too small, which passes our bar of 25%. LAK's and HSE06's were 12% off. In amorphous InGaZnO₄, ZnGa₂O₄ and ZnAl₂O₄, seven separations of O 1s from a metal's line, less the same in that metal's own oxide, were 92% (0.23 eV) off in r²SCAN, which misses that bar, though the sources themselves scatter by 0.1 to 0.3 eV. The shifts of metal–metal bonds in GaSe and InSe had the right sign and were 33% too small, but are too few for a test. No shift at a vacancy or a hydride was checked.", "series": "XPS shifts: pairs of H in oxygen vacancies in amorphous In–Zn oxide (In:Zn = 1:3)", "cell": {"name": "cell 2, site 141", "atoms_with_no_defect": "In18 Zn54 O81", "side_Å": 12.27, "film's_density_g/cm³": 6.03}, "charge": "0", "hydrogen_is": "two H on metals", "metals_about_the_vacant_site_in_the_perfect_film": "InZn3", "atoms_within_4_Å_of_the_defect_or_described_below,_by_their_numbers_in_this_cell,_xyz_in_Å": "the vacant site: -0.12 -0.74 0.45; H 152: 0.00 0.00 0.00; H 153: -0.72 -1.95 0.56; Zn 56: 0.16 1.26 0.94; Zn 18: 0.33 -2.43 1.71; Zn 32: -2.02 -0.85 0.42; In 6: 1.30 -0.61 -1.38; Zn 34: 0.41 -3.81 -1.02; O 143: -2.43 -0.84 2.40; O 150: -3.24 -2.12 -0.53; O 86: 1.10 -4.01 0.78; O 120: 0.17 0.75 -2.66; O 136: 2.58 -1.27 0.12; O 121: -1.57 -4.24 -0.78; O 137: -0.23 2.82 -0.17; O 76: -0.78 -3.63 2.84; O 91: -2.72 0.69 -0.58; O 90: 0.15 -2.30 -2.19; Zn 61: 2.53 -0.41 1.85; O 77: 2.45 1.36 -1.14; O 128: 1.96 1.46 1.79; Zn 21: -0.76 -4.95 1.38; In 15: -2.08 -2.60 -2.24; Zn 33: -3.26 -3.91 0.48; O 142: 1.60 -1.71 3.00; Zn 57: -1.81 0.86 -2.58; O 133: -0.77 2.06 2.45; In 5: 0.89 2.60 -1.93; Zn 31: -2.19 2.54 -0.23; Zn 67: -2.49 -2.73 3.38; Zn 30: -1.69 0.57 3.46; Zn 36: 2.86 2.54 0.39; O 145: -4.15 -2.91 2.09", "atoms": [{"line": "O 1s of atom 136", "is": "the most changed O within 4 Å", "neighbours_(and_how_many_O_each_metal_has)": "Zn at 1.90 Å (4 O), Zn at 1.93 Å (4 O), In at 2.08 Å (5 O)", "from_the_defect_Å": 2.77, "in_the_perfect_film": "Zn at 1.89 Å (4 O), Zn at 1.93 Å (4 O), In at 2.10 Å (6 O)", "moved_from_there_Å": 0.21, "initial-state_shift_in_r²SCAN_eV": -0.33, "of_which_the_change_from_the_perfect_film_eV": 0.2, "shift_with_the_hole_eV": {"r²SCAN": -0.34, "LAK": -0.32, "HSE06": -0.36}}, {"line": "Zn 2p of atom 56", "is": "the nearest metal to an H on metal", "neighbours": "O at 1.95, 1.95 and 2.00 Å; H at 1.58 Å; nearest metal Zn at 2.83 Å", "from_the_defect_Å": 1.58, "in_the_perfect_film": "O at 1.95, 1.95, 2.00 and 2.02 Å; nearest metal Zn at 2.90 Å", "moved_from_there_Å": 0.24, "initial-state_shift_in_r²SCAN_eV": 0.62, "of_which_the_change_from_the_perfect_film_eV": 0.46, "shift_with_the_hole_eV": {"r²SCAN": 0.23, "LAK": 0.21, "HSE06": 0.19}}, {"line": "Zn 2p of atom 18", "is": "the nearest metal to an H on metal", "neighbours": "O at 1.95, 1.98 and 1.99 Å; H at 1.64 Å; nearest metal Zn at 2.77 Å", "from_the_defect_Å": 1.64, "in_the_perfect_film": "O at 1.97, 1.98, 2.00 and 2.01 Å; nearest metal Zn at 2.87 Å", "moved_from_there_Å": 0.2, "initial-state_shift_in_r²SCAN_eV": 0.2, "of_which_the_change_from_the_perfect_film_eV": 0.35, "shift_with_the_hole_eV": {"r²SCAN": -0.01, "LAK": -0.03, "HSE06": -0.04}}], "other_atoms_within_4_Å": {"columns": "the atom (and its neighbours), its distance from the defect in Å, its initial-state shift in r²SCAN, and the change in that from the perfect film, in eV", "rows": ["Zn 32 (3 O and 2 H, was 4 O) 1.70 0.56 0.47", "In 6 (5 O and 1 H, was 6 O) 1.99 -0.01 0.10", "Zn 34 (4 O) 2.69 -0.23 -0.01", "O 143 (InZn3) 2.74 0.20 -0.02", "O 150 (InZn3) 2.75 -0.17 -0.18", "O 86 (Zn4) 2.76 -0.45 -0.09", "O 120 (In2Zn2) 2.77 -0.12 -0.04", "O 121 (InZn4) 2.79 -0.22 -0.09", "O 137 (InZn3) 2.84 -0.30 -0.13", "O 76 (Zn4) 2.84 -0.07 -0.17", "O 91 (Zn4) 2.87 -0.02 0.04", "O 90 (In3Zn) 2.91 0.06 0.01", "Zn 61 (4 O) 3.02 -0.20 0.15", "O 77 (In3Zn) 3.03 -0.29 0.07", "O 128 (InZn3) 3.03 0.20 0.05", "Zn 21 (5 O) 3.12 0.26 -0.01", "In 15 (5 O) 3.18 0.16 -0.07", "Zn 33 (5 O) 3.21 -0.17 -0.04", "O 142 (InZn3) 3.22 0.26 0.18", "Zn 57 (5 O) 3.27 -0.16 0.06", "O 133 (InZn3, was InZn4) 3.29 -0.48 0.01", "In 5 (5 O) 3.36 -0.05 0.01", "Zn 31 (4 O) 3.36 -0.05 0.06", "Zn 67 (5 O) 3.42 -0.28 0.02", "Zn 30 (4 O) 3.64 -0.32 -0.07", "Zn 36 (4 O) 3.85 0.04 0.05", "O 145 (In2Zn2) 3.87 -0.34 0.00"]}, "initial-state_shifts_in_r²SCAN_of_the_cell's_80_O": {"mean_change_from_the_perfect_film_of_the_15_within_4_Å_eV": -0.01, "greatest_eV": {"here": 0.56, "at_the_same_sites_in_the_perfect_film": 0.58}, "number_over_+0.8_eV": {"here": 0, "at_the_same_sites_in_the_perfect_film": 0}}, "mean_seconds_for_one_hole_on_16_vCPUs,_with_the_last_two_starting_from_r²SCAN's_orbitals": {"the start in PBEsol": 158, "r²SCAN": 296, "LAK": 542, "HSE06": 1739}, "run_times": ["r²SCAN ground state, with core levels and field gradients, in VASP, 2 runs (153 to 154 atoms): 330 to 421 s each on 16 vCPUs (AMD EPYC, Intel Xeon).", "single points with a core hole in r²SCAN, then LAK, then HSE06, in VASP, 3 runs (154 atoms): 2,305 to 3,109 s each on 16 vCPUs (AMD EPYC, Intel Xeon).", "LAK ground state, with core levels and field gradients, in VASP (154 atoms): 697 s on 16 vCPUs (Intel Xeon).", "HSE06 ground state, with core levels and field gradients, in VASP (154 atoms): 2,045 s on 16 vCPUs (Intel Xeon)."]}